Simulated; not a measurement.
{"formula": "YOF", "space_group": "R-3m", "property": "Bader charges", "method": {"name": "r²SCAN, with Bader's analysis of the density", "program": "our DFT code", "known_error": "In our tests on over 100 crystals, our DFT code's and VASP's mean charges of an element differed by 0.01 e in the median, and by about 0.3 e at most, in perchlorates, where our DFT code's match a calculation with all the electrons."}, "notes": ["A Bader charge is not an oxidation state: in a salt it's usually smaller, and in an alloy it also counts how the atoms share the space.", "Our own script averages the atoms' charges, and gives any maximum of the density on a bond between two like atoms of a non-metal or metalloid to those atoms.", "The remaining notes are on the crystal's structure and ground state.", "The gap in r²SCAN is typically 20 to 30% too narrow, by our tests."], "structure": {"cell": {"a": 3.797, "c": 18.904}, "sites": [["Y", "6c", 0, 0, 0.2415], ["O", "6c", 0, 0, 0.1213], ["F", "6c", 0, 0, 0.3695]], "relaxed_in": "r²SCAN", "starting_structure": "a measured one from the Crystallography Open Database"}, "values": {"mean_charges_e": {"Y": 2.29, "O": -1.44, "F": -0.85}, "mean_basin_volumes_Å3": {"Y": 12.1, "O": 14.5, "F": 12.7}}, "ground_state": {"method": "r²SCAN", "program": "our DFT code", "energy_above_hull_meV_per_atom": 0, "magnetic_order": "none"}, "run_times": {"this_property": ["Our DFT code, r²SCAN single point with Bader charges (6 atoms, 500 k-points): 13 s on 4 vCPUs (Intel Xeon)."]}}